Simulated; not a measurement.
{"molecule": "HfCl4(thf)", "what": "How tetrachloro(tetrahydrofuran)hafnium ionises, takes up an electron and breaks into ions, in the gas", "formula": "C4H8Cl4HfO", "ligands": {"thf": "tetrahydrofuran"}, "about": "Each species is calculated as one molecule in vacuum, in its lowest form found. Molecules are chosen to fill series, and some have never been made.", "series": ["The ions of MCl4(thf), in the gas", "The ions of Hf(thf)X4, in the gas", "The ions of HfCl4L (L neutral), in the gas", "Ions by the loss of Cl from MCl4(thf), in the gas", "Ions by the loss of X from Hf(thf)X4, in the gas", "Ions by the loss of Cl from HfCl4L (L neutral), in the gas", "Ions by the loss of thf from MCl4(thf), in the gas", "Ions by the loss of thf from Hf(thf)X4, in the gas", "Ions by the loss of L from HfCl4L (L neutral), in the gas"], "method": {"program": "PySCF 2.15.1, with density fitting. Our own code converges most of its orbitals, by direct minimisation, moves the atoms, and does some of its sums in a faster order.", "structures": "Relaxed in ωB97X-D3(BJ) and def2-TZVP (def2-SVP on C and H past 12 atoms), with core potentials beyond Kr, and with diffuse s and p functions for an anion. Differences of its forces gave the harmonic vibrations. Hirshfeld's charges and spins rest on spherical, spin-restricted Hartree–Fock atoms in their ground configurations, with fractional fillings.", "search": "A neutral's shapes, conformers and spins were searched with the learned potential OrbMol-v2, and then with DFT. Each ion was relaxed in its likely spins, first in def2-SVP, from the neutral's structure, from forms that the potential proposed and, with up to 8 atoms, from stretched and bent ones. It's the lowest form that any start reached, even if its bonds changed. Other isomers weren't searched for, and may lie lower.", "energies": "Differences of single points on those structures, with all electrons and scalar relativity (X2C), in x2c-TZVPPall with diffuse s, p and d functions (on H, x2c-TZVPall with a diffuse s). Each electronic state is the lowest found in ωB97X-D3(BJ), and the other methods start from it. Open shells are unrestricted, and so is a singlet where that was found to lower it. The main method is ωB97M-V, whose VV10 term is added after convergence, and B2GP-PLYP is a double hybrid. Each species has the spin that is lowest in ωB97M-V, unless all three other functionals put another lower. PBE0, and r²SCAN more so, tend to spread a hole or an extra electron too widely, which makes such ions too stable. An anion counts only if it holds its electron, in ωB97M-V and at its own structure, since the energy of one that doesn't depends on the basis.", "shared_terms": "Every method's value includes the same spin–orbit shift, from two-component X2C with Boettger's screening, in a split-valence basis, with 30% exact and 70% non-collinear Slater exchange, whose spin part is scaled where a transition metal's spin would otherwise change. In tests that scaling itself lowered a state by up to 0.14 eV (2% of an ionisation energy), and which states had it isn't recorded. The shift can also miss much of a degenerate level's lowering, which matters most in small radicals of heavy metals. Adiabatic values and thresholds are for 0 K, with the same unscaled zero-point energies. Vertical ones have none. An affinity is positive where the anion lies below the neutral.", "neutrals_whose_search_was_refined_in_PBE0-D3(BJ)_in_dft": ["HfCl4(thf)", "HfCl4", "THF"]}, "checks_against_measurements": ["On 24 measured vertical ionisation energies of transition metals' compounds (d⁰ and d¹⁰ halides and oxides, metallocenes and two carbonyls), ωB97M-V is off by a mean of 0.22 eV (2.3%), which passes the limit of 5% that was set beforehand, as do its trends. It had no case like this one, so this counts as unchecked.", "On 23 measured adiabatic ionisation energies of transition metals' compounds (small oxides, carbonyls, Cp compounds and three monofluorides), ωB97M-V is off by a mean of 0.22 eV (2.9%), which passes the limit of 5% that was set beforehand, as do its trends. It had no case like this one, so this counts as unchecked.", "On 36 measured adiabatic electron affinities of transition metals' compounds (mostly oxides and carbonyls, with only two halides), ωB97M-V is off by a mean of 0.20 eV (9.8%), which passes the limit of 12% that was set beforehand, as do its trends. It had no case like this one, so this counts as unchecked.", "On 14 measured vertical detachment energies (two thirds of them of metal halides' closed-shell anions), ωB97M-V is off by a mean of 0.13 eV (2.7%), but that is too few to judge. It gave no value for 1 more. Its mean signed error is -2.0%, and its largest is 0.22 eV. Its differences between related molecules are 17% off, and 5 of the 5 that are clearly not zero have the right sign. The other methods' mean errors are PBE0-D3(BJ) 11.1% on 14, r²SCAN-D4 15.0% on 14, B2GP-PLYP-D3(BJ) 5.4% on 14, CCSD(T) 1.2% on 14.", "On 16 measured thresholds of dissociative ionisation (of halomethanes, three hydrides and three carbonyls), ωB97M-V is off by a mean of 0.25 eV (2.1%), which passes the limit of 3% that was set beforehand, as do its trends. It had no case like this one, so this counts as unchecked.", "Vertical affinities and the other thresholds have no check of their own."], "check_of_the_search": "120 of these molecules, of up to 25 atoms, were drawn at random and calculated again from other starts, with twice the search. Of 63 main-group ones, 59 kept their ionisation energies and adiabatic affinity within 0.05 eV (about 0.5% of an ionisation energy), and in 1 a value changed by over 0.2 eV or only one search found the ion. Of 57 with a transition metal, 54 kept their ionisation energies and adiabatic affinity within 0.05 eV (about 0.5% of an ionisation energy), and in none a value changed by over 0.2 eV or only one search found the ion.", "check_in_a_second_code": "Psi4 1.11 repeated ωB97M-V's single points for 56 small molecules drawn at random, from its own first guess and with no search for the electronic state. Of 99 adiabatic ionisation energies and affinities, 88 agree within 0.02 eV (about 0.2% of an ionisation energy, or 1% of an affinity), and 9 differ by over 0.1 eV. In 8 of those Psi4's total energies are the higher, as they would be if it stopped in a higher state. The median difference is 0.3 meV. ", "ionisation": {"vertical_ionisation_energy": {"eV": {"ωB97M-V": 10.82, "PBE0-D3(BJ)": 10.27, "r²SCAN-D4": 9.85, "B2GP-PLYP-D3(BJ)": 10.78}, "agreement": "They agree on its sign, and span 0.97 eV (9% of ωB97M-V's).", "of_which_eV": {"spin–orbit": -0.02}}, "adiabatic_ionisation_energy": {"eV": {"ωB97M-V": 9.66, "PBE0-D3(BJ)": 9.44, "r²SCAN-D4": 9.4, "B2GP-PLYP-D3(BJ)": 9.61}, "agreement": "They agree on its sign, and span 0.26 eV (3% of ωB97M-V's).", "of_which_eV": {"zero-point": -0.01, "spin–orbit": -0.01}}, "the_ion's_relaxation_from_the_neutral's_structure_in_ωB97M-V_eV": -1.16, "the_orbital_that_is_emptied_in_ωB97M-V": {"percent_on": {"Cl 3p": 98}, "rms_radius_Å": 2.2, "without_that_electron_it_is_a": "doublet"}}, "attachment": {"vertical_electron_affinity": {"eV": {"ωB97M-V": 0.21, "PBE0-D3(BJ)": 0.26, "r²SCAN-D4": 0.32, "B2GP-PLYP-D3(BJ)": 0.02}, "agreement": "They leave its sign open, as one is within 0.05 eV of zero, and span 0.30 eV (143% of ωB97M-V's).", "of_which_eV": {"spin–orbit": 0.04}}, "adiabatic_electron_affinity": {"eV": {"ωB97M-V": 0.64, "PBE0-D3(BJ)": 0.58, "r²SCAN-D4": 0.57, "B2GP-PLYP-D3(BJ)": 0.49}, "agreement": "They agree on its sign, and span 0.15 eV (23% of ωB97M-V's).", "of_which_eV": {"zero-point": 0.04, "spin–orbit": 0.0}}, "anion's_vertical_detachment_energy": {"eV": {"ωB97M-V": 1.45, "PBE0-D3(BJ)": 1.4, "r²SCAN-D4": 1.4, "B2GP-PLYP-D3(BJ)": 1.3}, "agreement": "They agree on its sign, and span 0.15 eV (10% of ωB97M-V's).", "of_which_eV": {"spin–orbit": 0.02}}, "the_ion's_relaxation_from_the_neutral's_structure_in_ωB97M-V_eV": -0.43, "the_extra_electron's_orbital_in_the_relaxed_anion_in_ωB97M-V": {"percent_on": {"Hf 5d": 64, "Hf 6s": 11, "Cl 3p": 11, "beyond the free atoms' filled and partly filled shells": 12}, "rms_radius_Å": 1.8, "without_that_electron_it_is_a": "singlet"}}, "breaking": {"a_threshold_is": "The least energy that an electron has to bring, for two parts at rest in their lowest forms. An ion can appear later than that, since no barrier or rate of breaking is calculated, and attachment happens only at the molecule's resonances, which aren't calculated either. A negative threshold means that the step gives out energy. To break a bond into neutrals or an ion pair, an electron usually has to excite the molecule first, which can take several eV more than the energy given. Only the breaks that are listed were calculated, and another, such as one within a ligand or the loss of H2 or HX, may need less.", "breaks": [{"parts": [{"species": "HfCl3(thf)", "name": "trichloro(tetrahydrofuran)hafnium", "spins": {"HfCl3(thf)": "doublet", "HfCl3(thf)⁺": "singlet", "HfCl3(thf)⁻": "singlet"}, "in_ωB97M-V_eV": {"adiabatic ionisation energy": 5.35, "adiabatic electron affinity": 0.73}}, {"species": "Cl", "name": "chlorine atom", "spins": {"Cl": "doublet", "Cl⁺": "triplet", "Cl⁻": "singlet"}, "in_ωB97M-V_eV": {"adiabatic ionisation energy": 12.99, "adiabatic electron affinity": 3.59}}], "thresholds": [{"bond dissociation energy at 0 K": "HfCl4(thf) → HfCl3(thf) + Cl", "eV": {"ωB97M-V": 5.18, "PBE0-D3(BJ)": 5.11, "r²SCAN-D4": 5.16, "B2GP-PLYP-D3(BJ)": 5.23}, "agreement": "They agree on its sign, and span 0.12 eV (2% of ωB97M-V's).", "of_which_eV": {"zero-point": -0.05, "spin–orbit": -0.04}}, {"dissociative ionisation": "e⁻ + HfCl4(thf) → HfCl3(thf)⁺ + Cl + 2 e⁻", "eV": {"ωB97M-V": 10.53, "PBE0-D3(BJ)": 10.43, "r²SCAN-D4": 10.48, "B2GP-PLYP-D3(BJ)": 10.48}, "agreement": "They agree on its sign, and span 0.10 eV (1% of ωB97M-V's).", "of_which_eV": {"zero-point": -0.05, "spin–orbit": -0.06}, "dissociation_energy_of_HfCl4(thf)⁺_into_these_in_ωB97M-V_eV": 0.87}, {"dissociative ionisation": "e⁻ + HfCl4(thf) → HfCl3(thf) + Cl⁺ + 2 e⁻", "eV": {"ωB97M-V": 18.16, "PBE0-D3(BJ)": 18.08, "r²SCAN-D4": 18.19, "B2GP-PLYP-D3(BJ)": 18.12}, "agreement": "They agree on its sign, and span 0.11 eV (1% of ωB97M-V's).", "of_which_eV": {"zero-point": -0.05, "spin–orbit": -0.02}, "dissociation_energy_of_HfCl4(thf)⁺_into_these_in_ωB97M-V_eV": 8.51}, {"dissociative attachment": "e⁻ + HfCl4(thf) → HfCl3(thf)⁻ + Cl", "eV": {"ωB97M-V": 4.45, "PBE0-D3(BJ)": 4.52, "r²SCAN-D4": 4.63, "B2GP-PLYP-D3(BJ)": 4.5}, "agreement": "They agree on its sign, and span 0.18 eV (4% of ωB97M-V's).", "of_which_eV": {"zero-point": -0.07, "spin–orbit": -0.04}, "dissociation_energy_of_HfCl4(thf)⁻_into_these_in_ωB97M-V_eV": 5.1}, {"dissociative attachment": "e⁻ + HfCl4(thf) → HfCl3(thf) + Cl⁻", "eV": {"ωB97M-V": 1.59, "PBE0-D3(BJ)": 1.59, "r²SCAN-D4": 1.59, "B2GP-PLYP-D3(BJ)": 1.73}, "agreement": "They agree on its sign, and span 0.14 eV (9% of ωB97M-V's).", "of_which_eV": {"zero-point": -0.05, "spin–orbit": 0.0}, "dissociation_energy_of_HfCl4(thf)⁻_into_these_in_ωB97M-V_eV": 2.24}, {"ion pair": "e⁻ + HfCl4(thf) → HfCl3(thf)⁺ + Cl⁻ + e⁻", "eV": {"ωB97M-V": 6.94, "PBE0-D3(BJ)": 6.91, "r²SCAN-D4": 6.91, "B2GP-PLYP-D3(BJ)": 6.97}, "agreement": "They agree on its sign, and span 0.06 eV (1% of ωB97M-V's).", "of_which_eV": {"zero-point": -0.05, "spin–orbit": -0.02}}]}, {"parts": [{"species": "HfCl4", "name": "hafnium tetrachloride", "spins": {"HfCl4": "singlet", "HfCl4⁺": "doublet", "HfCl4⁻": "doublet"}, "in_ωB97M-V_eV": {"adiabatic ionisation energy": 11.42, "adiabatic electron affinity": 1.18}}, {"species": "THF", "name": "tetrahydrofuran", "spins": {"THF": "singlet", "THF⁺": "doublet"}, "in_ωB97M-V_eV": {"adiabatic ionisation energy": 9.22}, "notes": ["No form of THF⁻ was found that holds its electron and lies less than 1 eV above THF, in ωB97X-D3(BJ) and without zero-point energy."]}], "thresholds": [{"bond dissociation energy at 0 K": "HfCl4(thf) → HfCl4 + THF", "eV": {"ωB97M-V": 1.0, "PBE0-D3(BJ)": 0.9, "r²SCAN-D4": 0.92, "B2GP-PLYP-D3(BJ)": 1.07}, "agreement": "They agree on its sign, and span 0.17 eV (17% of ωB97M-V's).", "of_which_eV": {"zero-point": -0.07, "spin–orbit": 0.0}}, {"dissociative ionisation": "e⁻ + HfCl4(thf) → HfCl4⁺ + THF + 2 e⁻", "eV": {"ωB97M-V": 12.42, "PBE0-D3(BJ)": 12.13, "r²SCAN-D4": 12.12, "B2GP-PLYP-D3(BJ)": 12.48}, "agreement": "They agree on its sign, and span 0.36 eV (3% of ωB97M-V's).", "of_which_eV": {"zero-point": -0.07, "spin–orbit": 0.01}, "dissociation_energy_of_HfCl4(thf)⁺_into_these_in_ωB97M-V_eV": 2.76}, {"dissociative ionisation": "e⁻ + HfCl4(thf) → HfCl4 + THF⁺ + 2 e⁻", "eV": {"ωB97M-V": 10.23, "PBE0-D3(BJ)": 9.96, "r²SCAN-D4": 9.84, "B2GP-PLYP-D3(BJ)": 10.39}, "agreement": "They agree on its sign, and span 0.55 eV (5% of ωB97M-V's).", "of_which_eV": {"zero-point": -0.16, "spin–orbit": 0.0}, "dissociation_energy_of_HfCl4(thf)⁺_into_these_in_ωB97M-V_eV": 0.57}, {"dissociative attachment": "e⁻ + HfCl4(thf) → HfCl4⁻ + THF", "eV": {"ωB97M-V": -0.17, "PBE0-D3(BJ)": -0.22, "r²SCAN-D4": -0.2, "B2GP-PLYP-D3(BJ)": 0.0}, "agreement": "They leave its sign open, as one is within 0.05 eV of zero, and span 0.22 eV (129% of ωB97M-V's).", "of_which_eV": {"zero-point": -0.09, "spin–orbit": 0.02}, "dissociation_energy_of_HfCl4(thf)⁻_into_these_in_ωB97M-V_eV": 0.47}, {"ion pair": "e⁻ + HfCl4(thf) → HfCl4⁻ + THF⁺ + e⁻", "eV": {"ωB97M-V": 9.05, "PBE0-D3(BJ)": 8.83, "r²SCAN-D4": 8.72, "B2GP-PLYP-D3(BJ)": 9.32}, "agreement": "They agree on its sign, and span 0.60 eV (7% of ωB97M-V's).", "of_which_eV": {"zero-point": -0.19, "spin–orbit": 0.02}}]}], "notes": ["In ωB97M-V the lowest dissociative ionisation here is e⁻ + HfCl4(thf) → HfCl4 + THF⁺ + 2 e⁻, at 10.23 eV. It's the lowest in the other methods too.", "In ωB97M-V the lowest dissociative attachment here is e⁻ + HfCl4(thf) → HfCl4⁻ + THF, at -0.17 eV. It's the lowest in the other methods too."]}, "structures": [{"species": "HfCl4(thf)", "spin": "singlet", "in_ωB97X-D3(BJ)": {"parts": [{"part": "Hf", "count": 1, "Hirshfeld_charge_e": 0.59}, {"part": "Cl", "count": 2, "distances_Å": {"Hf–Cl": 2.35}, "Hirshfeld_charge_e": -0.2}, {"part": "Cl", "count": 1, "distances_Å": {"Hf–Cl": 2.363}, "Hirshfeld_charge_e": -0.22}, {"part": "Cl", "count": 1, "distances_Å": {"Hf–Cl": 2.34}, "Hirshfeld_charge_e": -0.21}, {"part": "thf", "count": 1, "distances_Å": {"Hf–O": 2.284}, "Hirshfeld_charge_e": 0.25}], "angles_degrees": {"Cl–Hf–Cl": [97, 118, 119], "Cl–Hf–O": [82, 83, 84, 178]}, "zero_point_energy_eV": 3.408, "atoms_Å": "Hf 0.000 0.000 0.000; Cl 0.839 -2.002 0.900; Cl 0.804 0.689 -2.113; Cl -2.046 -0.848 -0.754; Cl -0.872 1.625 1.458; C 4.339 1.208 0.691; C 3.659 2.448 0.108; C 2.231 2.301 0.607; O 2.005 0.858 0.676; C 3.268 0.144 0.516; H 4.566 1.355 1.759; H 5.271 0.938 0.175; H 4.113 3.394 0.437; H 3.680 2.417 -0.993; H 2.082 2.702 1.621; H 1.481 2.736 -0.066; H 3.288 -0.658 1.264; H 3.282 -0.296 -0.494"}}, {"species": "HfCl4(thf)⁺", "spin": "doublet", "⟨S²⟩_in_ωB97M-V": 0.76, "starts_relaxed": {"by the learned potential": 22, "by DFT": 3}, "in_ωB97X-D3(BJ)": {"parts": [{"part": "Hf", "count": 1, "Hirshfeld_charge_e": 0.67, "Hirshfeld_spin": 0.01}, {"part": "Cl", "count": 1, "distances_Å": {"Hf–Cl": 2.462}, "Hirshfeld_charge_e": 0.01, "Hirshfeld_spin": 0.46}, {"part": "Cl", "count": 2, "distances_Å": {"Hf–Cl": 2.292}, "Hirshfeld_charge_e": -0.1, "Hirshfeld_spin": 0.0}, {"part": "Cl", "count": 1, "distances_Å": {"Hf–Cl": 2.47}, "Hirshfeld_charge_e": 0.07, "Hirshfeld_spin": 0.54}, {"part": "thf", "count": 1, "distances_Å": {"Hf–O": 2.115}, "Hirshfeld_charge_e": 0.46, "Hirshfeld_spin": 0.0}], "angles_degrees": {"Cl–Hf–Cl": [63, 101, 115, 122, 123], "Cl–Hf–O": [86, 96, 97, 149]}, "zero_point_energy_eV": 3.395, "atoms_Å": "Hf 0.000 0.000 0.000; Cl 0.786 2.217 -0.724; Cl -0.629 -0.450 2.157; Cl 0.126 -1.839 -1.360; Cl 2.397 0.499 0.325; C -3.683 2.199 -0.832; C -3.851 1.118 -1.904; C -2.455 0.536 -2.024; O -1.907 0.647 -0.645; C -2.768 1.536 0.180; H -4.635 2.499 -0.372; H -3.207 3.099 -1.253; H -4.562 0.345 -1.575; H -4.200 1.519 -2.865; H -1.796 1.129 -2.677; H -2.411 -0.525 -2.299; H -3.294 0.882 0.890; H -2.106 2.226 0.723"}}, {"species": "HfCl4(thf)⁻", "spin": "doublet", "⟨S²⟩_in_ωB97M-V": 0.75, "starts_relaxed": {"by the learned potential": 22, "by DFT": 3}, "in_ωB97X-D3(BJ)": {"parts": [{"part": "Hf", "count": 1, "Hirshfeld_charge_e": 0.33, "Hirshfeld_spin": 0.78}, {"part": "Cl", "count": 1, "distances_Å": {"Hf–Cl": 2.447}, "Hirshfeld_charge_e": -0.34, "Hirshfeld_spin": 0.03}, {"part": "Cl", "count": 1, "distances_Å": {"Hf–Cl": 2.468}, "Hirshfeld_charge_e": -0.34, "Hirshfeld_spin": 0.03}, {"part": "Cl", "count": 1, "distances_Å": {"Hf–Cl": 2.42}, "Hirshfeld_charge_e": -0.34, "Hirshfeld_spin": 0.03}, {"part": "Cl", "count": 1, "distances_Å": {"Hf–Cl": 2.475}, "Hirshfeld_charge_e": -0.36, "Hirshfeld_spin": 0.07}, {"part": "thf", "count": 1, "distances_Å": {"Hf–O": 2.361}, "Hirshfeld_charge_e": 0.05, "Hirshfeld_spin": 0.07}], "angles_degrees": {"Cl–Hf–Cl": [93, 94, 100, 124, 149], "Cl–Hf–O": [78, 79, 83, 158]}, "zero_point_energy_eV": 3.367, "atoms_Å": "Hf 0.000 0.000 0.000; Cl -0.168 2.098 -1.248; Cl 0.535 -1.189 2.095; Cl -2.384 -0.165 0.379; Cl 1.235 -1.394 -1.630; C 4.253 0.451 1.524; C 3.876 1.934 1.485; C 2.377 1.853 1.221; O 2.221 0.720 0.348; C 3.377 -0.145 0.423; H 3.979 0.017 2.499; H 5.324 0.263 1.350; H 4.107 2.473 2.417; H 4.387 2.446 0.652; H 1.811 1.661 2.149; H 1.947 2.724 0.707; H 3.033 -1.164 0.638; H 3.865 -0.135 -0.564"}}], "run_times": ["ωB97X-D3(BJ) relaxations of a neutral species, with its vibrations, and its single points in four functionals and with spin–orbit coupling, and its ions at that structure, its Hartree–Fock orbitals and its dipole in small fields, in PySCF, 2 runs (17 to 18 atoms): 1,664 to 1,747 s each on 16 vCPUs (AMD EPYC).", "search over the ions' shapes, conformers and spins, with the learned potential OrbMol-v2, 4 runs (5 to 18 atoms): 21 to 102 s each on 4 vCPUs (AMD EPYC).", "ωB97X-D3(BJ) relaxations of a cation, with its vibrations, and its single points in four functionals and with spin–orbit coupling, in PySCF, 2 runs (17 to 18 atoms): 821 to 1,867 s each on 16 vCPUs (AMD EPYC).", "ωB97X-D3(BJ) relaxations of an anion, with its vibrations, and its single points in four functionals and with spin–orbit coupling, in PySCF, 2 runs (17 to 18 atoms): 2,825 to 3,013 s each on 16 vCPUs (AMD EPYC).", "search over shapes, conformers and spins, with the learned potential OrbMol-v2 (17 atoms): 57 s on 4 vCPUs (AMD EPYC).", "ωB97X-D3(BJ) relaxations of a neutral species, with its vibrations, and its single points in four functionals and with spin–orbit coupling, and its ions at that structure, its Hartree–Fock orbitals and its dipole in small fields, in PySCF, 2 runs (1 to 13 atoms): 20 to 278 s each on 4 vCPUs (AMD EPYC).", "ωB97X-D3(BJ) relaxations of a cation, with its vibrations, and its single points in four functionals and with spin–orbit coupling, in PySCF, 2 runs (1 to 13 atoms): 14 to 252 s each on 4 vCPUs (AMD EPYC).", "ωB97X-D3(BJ) relaxations of an anion, with its vibrations, and its single points in four functionals and with spin–orbit coupling, in PySCF (1 atoms): 13 s on 4 vCPUs (AMD EPYC).", "ωB97X-D3(BJ) relaxations of a neutral species, with its vibrations, and its single points in four functionals and with spin–orbit coupling, and its ions at that structure, its Hartree–Fock orbitals and its dipole in small fields, in PySCF (5 atoms): 891 s on 8 vCPUs (AMD EPYC).", "ωB97X-D3(BJ) relaxations of a cation, with its vibrations, and its single points in four functionals and with spin–orbit coupling, in PySCF (5 atoms): 657 s on 8 vCPUs (AMD EPYC).", "ωB97X-D3(BJ) relaxations of an anion, with its vibrations, and its single points in four functionals and with spin–orbit coupling, in PySCF (5 atoms): 615 s on 8 vCPUs (Intel Xeon).", "ωB97X-D3(BJ) relaxations of an anion, in PySCF (13 atoms): 40 s on 4 vCPUs (Intel Xeon)."]}